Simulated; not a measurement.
{"reaction": "SbBr3 + H2O → SbBr2(OH) + HBr", "what": "Exchange of Br in antimony tribromide with H2O, in the gas", "ligands": {"OH": "hydroxo"}, "about": "Each species is calculated as one uncharged molecule in vacuum, in its lowest form found, whatever its form in a real solid, liquid or vapour. Molecules are chosen to fill series, and some have never been made.", "series": ["Exchange of Br in MBr3 with H2O, in the gas", "Exchange of X in SbX3 with H2O, in the gas", "Exchange of Br in SbBr3 with a co-reactant, in the gas"], "method": {"program": "The DFT code, in Gaussian basis sets, with all electrons and scalar relativity (X2C).", "structures": "Shapes, conformers and spins were searched with the learned potential OrbMol-v2. The lowest few of each spin were then relaxed in PBE0-D3(BJ), which also gave the harmonic vibrations. That used x2c-TZVPPall on C and H, and the energies' basis on other atoms.", "energies": "Single points on those structures, each with a search for lower electronic states, in x2c-TZVPPall (quadruple zeta from K on) with added diffuse functions, and with no counterpoise correction. Open shells are unrestricted, and so is a singlet where that lowers it. Each species has the spin that is lowest in ωB97M-V, which is the main method. ωB97M(2) is a double hybrid.", "CCSD(T)": "On restricted Hartree–Fock orbitals, in x2c-TZVPPall, plus MP2's change on going to x2c-QZVPPall with added diffuse functions. Hf to Hg instead have cc-pwCVTZ-PP and cc-pwCVQZ-PP, with core potentials. The valence is correlated, with any shells just under it, and the rest is frozen. It isn't extrapolated to a complete basis.", "thermal_terms": "An ideal gas at 1 bar, of rigid rotors with PBE0-D3(BJ)'s unscaled harmonic vibrations. The entropy of modes under about 100 cm⁻¹ is damped by Grimme's formula. Only one conformer counts, so entropies and free energies of floppy molecules are rough. All the methods share these terms, and the spin–orbit shift.", "charges_and_bond_orders": "Intrinsic charges and spin populations come from the DFT code's own form of intrinsic atomic orbitals, and bond orders are Wiberg–Mayer indices in similar orbitals.", "spin_orbit_coupling": "Its shift is that of self-consistent two-component PBE0, in a triple-zeta basis with spin–orbit core potentials on heavy atoms. A light degenerate radical has its first-order lowering instead, and a free F, Cl or Br atom has its hydride's shift plus that lowering (an atom's from the DFT code's built-in PBE atom)."}, "check_against_measurements": "This reaction counts as unchecked, as the check had too few cases like it. On 30 measured exchange enthalpies (nearly all the mean, per ligand, of replacing all of a centre's halides, methyls or hydrides with HF or water), ωB97M-V is off by a mean of 5 kJ/mol (11%), and passes the marks that were set beforehand.", "check_of_the_search": "Of 139 random reactions that were searched again, with 2.5 times the effort and other random starts, 0 of 263 species and 2 of 32 saddles came out over 4 kJ/mol lower. The largest fall in a barrier was 41 kJ/mol (13%). The reaction enthalpies moved by a mean of 0.1 kJ/mol (0.04%). That leaves out 1 whose repeat hadn't ended.", "products_less_reactants": {"enthalpy_at_298_K_kJ_per_mol": {"ωB97M-V": 48.4, "PBE0-D3(BJ)": 59.1, "r²SCAN-D4": 50.7, "ωB97M(2)": 49.5, "CCSD(T)": 51.5}, "agreement": "The 5 values agree on its sign. They span 11 kJ/mol, or 22% of ωB97M-V's.", "its_parts_kJ_per_mol": {"ωB97M-V electronic energy": 56.7, "spin–orbit shift": 0.9, "PBE0-D3(BJ) zero-point energy": -8.1, "heating to 298 K": -1.2}, "PBE0-D3(BJ)_entropy_at_298_K_J_per_mol_K": 9, "ωB97M-V_Gibbs_energy_at_1_bar_kJ_per_mol": {"298 K": 46, "500 K": 43, "700 K": 39}, "D3(BJ)_dispersion's_part_of_PBE0's_value_kJ_per_mol": 2.8}, "barrier": {"path": "One step, in the reactant's spin, in which one molecule of the co-reactant binds to the centre, and passes a hydrogen to the leaving ligand's donor atom. No other mechanism was searched, and one may be faster. Any complex of the two reactants isn't calculated here. Where a Lewis acid meets a base such as NH3 or H2O, the barrier from their complex can be higher by 100 kJ/mol or more.", "search": "It's the lowest found in 16 tries with the learned potential OrbMol-v2, refined in PBE0-D3(BJ). It was followed downhill to both sides in PBE0-D3(BJ) too.", "check_against_measurements": "This kind of step is unchecked, as the check had no such case. A check on 9 measured activation energies (of β-hydride elimination from alkyls of B, Al and Ga, and of the decay of SiH4, Si2H6 and GeH4) missed its marks, as only 5 gave a saddle in PBE0. With ωB97M-V added for such saddles, 9 of the same cases give one, and ωB97M-V is off by a mean of 10 kJ/mol (6.3%), and most on Si2H6, whose saddle lies under its products. Its changes between like molecules are 83% off, and too few are clear for a verdict.", "notes": ["In enthalpy the saddle lies below the separate products, so parting those takes more than this barrier."], "from_the_separate_reactants_to_the_saddle_without_tunnelling": {"enthalpy_at_298_K_kJ_per_mol": {"ωB97M-V": 47.8, "PBE0-D3(BJ)": 44.3, "r²SCAN-D4": 34.6, "ωB97M(2)": 49.2, "CCSD(T)": 51.0}, "agreement": "The 5 values agree on its sign. They span 16 kJ/mol, or 34% of ωB97M-V's.", "its_parts_kJ_per_mol": {"ωB97M-V electronic energy": 58.6, "spin–orbit shift": 0.9, "PBE0-D3(BJ) zero-point energy": -6.6, "heating to 298 K": -5.1}, "PBE0-D3(BJ)_entropy_at_298_K_J_per_mol_K": -139, "ωB97M-V_Gibbs_energy_at_1_bar_kJ_per_mol": {"298 K": 89, "500 K": 119, "700 K": 148}, "D3(BJ)_dispersion's_part_of_PBE0's_value_kJ_per_mol": -7.0}, "saddle_in_PBE0-D3(BJ)": {"imaginary_wavenumber_cm⁻¹": 456, "breaking": [{"bond": "O–H", "length_Å": 1.333, "order": 0.31}, {"bond": "Sb–Br", "length_Å": 3.237, "order": 0.15}], "forming": [{"bond": "Br–H", "length_Å": 1.595, "order": 0.61}, {"bond": "Sb–O", "length_Å": 2.033, "order": 0.61}], "moving_hydrogen's_intrinsic_charge_e": 0.25, "centre's_intrinsic_charge_e": 1.09, "atoms_Å": "Sb 0.000 0.000 0.000; Br 1.986 -0.328 1.462; Br 1.129 2.894 -0.909; Br -1.572 -1.454 1.318; O -0.667 1.672 0.946; H 0.124 2.501 0.266; H -0.565 1.651 1.904"}}, "rates": {"method": "Transition-state theory for this one path, with no tunnelling or recrossing, for a free precursor molecule in 100 Pa of the co-reactant. It's capped where the step or its reverse would outrun the collisions of hard spheres 5 Å across. Where the two bind by over about 90 kJ/mol, most of the precursor can be held as their complex, and reacts more slowly than this. It's the forward rate alone, in the high-pressure limit, so a small molecule at a reactor's pressure can be far slower, and a surface far faster. The rates aren't checked against measurements, and an error of 10 kJ/mol changes one 8-fold at 300 °C. The methods share their entropies, whose error can be tenfold too, and isn't in the spread.", "200 °C": {"log10_of_the_rate_per_s": {"ωB97M-V": -2.7, "PBE0-D3(BJ)": -2.3, "r²SCAN-D4": -1.2, "ωB97M(2)": -2.8, "CCSD(T)": -3.0}, "spread_across_methods_in_powers_of_ten": 1.8, "in_ωB97M-V": {"set_by": "the saddle", "ΔH_kJ_per_mol": 48, "log10_of_the_prefactor_of_exp(−ΔH/RT)_per_s": 2.6}}, "300 °C": {"log10_of_the_rate_per_s": {"ωB97M-V": -1.7, "PBE0-D3(BJ)": -1.4, "r²SCAN-D4": -0.5, "ωB97M(2)": -1.8, "CCSD(T)": -2.0}, "spread_across_methods_in_powers_of_ten": 1.5, "in_ωB97M-V": {"set_by": "the saddle", "ΔH_kJ_per_mol": 49, "log10_of_the_prefactor_of_exp(−ΔH/RT)_per_s": 2.8}}, "400 °C": {"log10_of_the_rate_per_s": {"ωB97M-V": -1.0, "PBE0-D3(BJ)": -0.7, "r²SCAN-D4": 0.0, "ωB97M(2)": -1.1, "CCSD(T)": -1.2}, "spread_across_methods_in_powers_of_ten": 1.3, "in_ωB97M-V": {"set_by": "the saddle", "ΔH_kJ_per_mol": 50, "log10_of_the_prefactor_of_exp(−ΔH/RT)_per_s": 2.9}}}, "species": [{"species": "SbBr3", "name": "antimony tribromide", "formula": "Br3Sb", "spin": "singlet", "starts_relaxed": {"by the learned potential": 16, "by DFT, until clearly higher": 3}, "in_PBE0-D3(BJ)": {"bonds_to_the_centre": [{"ligand": "Br", "count": 3, "distances_Å": {"Sb–Br": 2.493}, "bond_order": 0.91, "relaxed_force_constant_N_per_m": 179, "ligand's_intrinsic_charge_e": -0.29}], "angles_degrees": {"Br–Sb–Br": [98]}, "centre's_charge_e": {"intrinsic": 0.87, "Bader": 1.36}, "dipole_moment_D": 2.07, "highest_filled_level_eV": -8.09, "orbital_gap_eV": 5.92, "zero_point_energy_kJ_per_mol": 6.1, "entropy_at_298_K_J_per_mol_K": 368, "strongest_harmonic_infrared_bands_[cm⁻¹,km/mol]": [[251, 91], [259, 9]], "atoms_Å": "Sb 0.000 0.000 0.000; Br 2.048 -1.211 -0.745; Br 1.031 2.230 0.425; Br -0.075 -0.822 2.353"}}, {"species": "H2O", "name": "water", "formula": "H2O", "smiles": "O", "spin": "singlet"}, {"species": "SbBr2(OH)", "name": "dibromo(hydroxo)antimony", "formula": "HBr2OSb", "spin": "singlet", "starts_relaxed": {"by the learned potential": 24, "by DFT, until clearly higher": 3}, "in_PBE0-D3(BJ)": {"bonds_to_the_centre": [{"ligand": "Br", "count": 2, "distances_Å": {"Sb–Br": 2.504}, "bond_order": 0.89, "relaxed_force_constant_N_per_m": 175, "ligand's_intrinsic_charge_e": -0.32}, {"ligand": "OH", "count": 1, "distances_Å": {"Sb–O": 1.936}, "bond_order": 0.81, "relaxed_force_constant_N_per_m": 341, "ligand's_intrinsic_charge_e": -0.45}], "angles_degrees": {"Br–Sb–Br": [97], "Br–Sb–O": [98]}, "centre's_charge_e": {"intrinsic": 1.1, "Bader": 1.58}, "dipole_moment_D": 1.2, "highest_filled_level_eV": -8.2, "orbital_gap_eV": 6.25, "zero_point_energy_kJ_per_mol": 38.8, "entropy_at_298_K_J_per_mol_K": 367, "strongest_harmonic_infrared_bands_[cm⁻¹,km/mol]": [[119, 13], [256, 176], [638, 104], [868, 67], [3865, 78]], "atoms_Å": "Sb 0.000 0.000 0.000; Br 1.786 -1.230 1.252; Br 1.199 2.193 -0.161; O -1.140 0.427 1.506; H -0.677 0.817 2.253"}}, {"species": "HBr", "name": "hydrogen bromide", "formula": "HBr", "smiles": "Br", "spin": "singlet"}], "run_times": ["search over shapes, conformers and spins, with the learned potential OrbMol-v2, 4 runs (2 to 5 atoms): 10 to 30 s each on 4 vCPUs (AMD EPYC).", "PBE0-D3(BJ) relaxations and vibrations, in the DFT code, 4 runs (2 to 5 atoms): 6 to 474 s each on 4 vCPUs (AMD EPYC).", "single points in four functionals, with PBE0's charges and bond orders, in the DFT code, 4 runs (2 to 5 atoms): 10 to 99 s each on 4 vCPUs (AMD EPYC).", "PBE0 single points without and with spin–orbit coupling, in the DFT code, 5 runs (2 to 7 atoms): 3 to 16 s each on 4 vCPUs (AMD EPYC).", "CCSD(T) in a triple-zeta basis, and MP2 in a quadruple-zeta one, in the DFT code, 2 runs (4 to 7 atoms): 28 to 95 s each on 16 vCPUs (AMD EPYC).", "CCSD(T) in a triple-zeta basis, and MP2 in a quadruple-zeta one, in the DFT code, 2 runs (2 to 3 atoms): 3 s each on 4 vCPUs (AMD EPYC).", "CCSD(T) in a triple-zeta basis, and MP2 in a quadruple-zeta one, in the DFT code (5 atoms): 49 s on 8 vCPUs (AMD EPYC).", "search for the saddle point, with the learned potential OrbMol-v2 (7 atoms): 62 s on 4 vCPUs (Intel Xeon).", "PBE0-D3(BJ) saddle search and vibrations, in the DFT code (7 atoms): 559 s on 8 vCPUs (AMD EPYC).", "single points in four functionals, with PBE0's charges and bond orders, in the DFT code (7 atoms): 101 s on 8 vCPUs (AMD EPYC)."]}